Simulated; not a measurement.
{"formula": "HgZnS2", "space_group": "Cm", "property": "Seebeck coefficient against doping and temperature", "of": {"carriers": "electrons"}, "method": {"name": "Boltzmann equation at a constant relaxation time, on r²SCAN's bands with spin–orbit coupling", "program": "The DFT code and BoltzTraP2 26.3.1", "known_error": "In our tests on 18 doped crystals with gaps under 1 eV in r²SCAN, it missed 76 measured coefficients by 24 μV/K in the median, and nine in ten by under 100."}, "notes": ["BoltzTraP2 interpolated the bands from 359 k-points that symmetry leaves distinct, and misses further points near the edges by about 2 meV.", "Each mass is that of one parabolic band with as many electrons and the same conductivity or Seebeck coefficient. Those are of the electrons alone, and count the undoped crystal's own among them.", "The values without an axis are for grains of all orientations side by side. In so low a symmetry the axes are the conductivity's principal ones, which are found anew at each doping and temperature.", "While one sign of carrier conducts, the coefficient depends on how the relaxation time changes with energy, and not on its length. The second set of values has scattering in proportion to the density of states, which in doped crystals missed measurements by more, nearly always falling short, and sometimes had the wrong sign.", "The highest power factor is sought among the dopings of 10¹⁷ to 10²¹ per cm³ that give the coefficient the carriers' own sign, and leave the Fermi level within 0.5 eV of the gap.", "Doping only moves the Fermi level in the static crystal's bands, which is crude at 10²¹ per cm³. Phonon drag and polarons are left out, and whether the crystal can be so doped or so heated isn't calculated."], "caution": "Some of these results are doubtful; see the notes after them.", "structure": {"cell": {"a": 13.21, "b": 3.96, "c": 6.98, "beta": 99.4}, "sites": [["Hg", "2a", 0, 0, 0], ["Hg", "2a", 0.2428, 0, 0.7271], ["Zn", "2a", 0.4916, 0, 0.4785], ["Zn", "2a", 0.7483, 0, 0.2392], ["S", "2a", 0.1968, 0, 0.0686], ["S", "2a", 0.4386, 0, 0.7799], ["S", "2a", 0.6703, 0, 0.5165], ["S", "2a", 0.9279, 0, 0.317]], "relaxed_in": "r²SCAN", "starting_structure": "a calculated one from the Alexandria database"}, "values": {"net_doping_per_cm3": [1e+18, 1e+19, 1e+20, 1e+21], "seebeck_coefficient_microvolt_per_K": {"300 K": [-225, -79, -24, null], "600 K": [-317, -143, -47, null], "900 K": [-372, -193, -71, null]}, "seebeck_coefficient_with_scattering_by_density_of_states_microvolt_per_K": {"300 K": [-172, -41, -3, null], "600 K": [-256, -88, -8, null], "900 K": [-308, -127, -16, null]}, "seebeck_coefficient_by_axis_microvolt_per_K": {"best conducting": {"300 K": [-225, -79, -24, null], "600 K": [-318, -144, -49, null], "900 K": [-374, -194, -73, null]}, "second": {"300 K": [-224, -78, -23, null], "600 K": [-316, -142, -47, null], "900 K": [-370, -192, -70, null]}, "third": {"300 K": [-225, -79, -23, null], "600 K": [-318, -143, -46, null], "900 K": [-373, -193, -69, null]}}, "conductivity_over_relaxation_time_1e18_per_ohm_m_s": {"300 K": [0.22, 1.9, 12, null], "600 K": [0.19, 1.8, 12, null], "900 K": [0.18, 1.6, 11, null]}, "conductivity_over_relaxation_time_by_axis_1e18_per_ohm_m_s": {"best conducting": {"300 K": [0.23, 2.0, 13, null], "600 K": [0.2, 1.8, 12, null], "900 K": [0.18, 1.7, 12, null]}, "second": {"300 K": [0.22, 1.9, 12, null], "600 K": [0.2, 1.8, 12, null], "900 K": [0.18, 1.6, 11, null]}, "third": {"300 K": [0.2, 1.8, 11, null], "600 K": [0.18, 1.7, 11, null], "900 K": [0.17, 1.5, 11, null]}}, "undoped_seebeck_coefficient_microvolt_per_K": {"600 K": -523, "900 K": -348}, "undoped_seebeck_coefficient_with_scattering_by_density_of_states_microvolt_per_K": {"600 K": -740, "900 K": -486}, "undoped_seebeck_coefficient_by_axis_microvolt_per_K": {"best conducting": {"600 K": -372, "900 K": -267}, "second": {"600 K": -602, "900 K": -392}, "third": {"600 K": -626, "900 K": -397}}, "undoped_conductivity_over_relaxation_time_1e18_per_ohm_m_s": {"600 K": 0.00069, "900 K": 0.024}, "undoped_conductivity_over_relaxation_time_by_axis_1e18_per_ohm_m_s": {"best conducting": {"600 K": 0.00078, "900 K": 0.026}, "second": {"600 K": 0.00068, "900 K": 0.024}, "third": {"600 K": 0.00062, "900 K": 0.022}}, "undoped_carriers_of_each_sign_per_cm3": {"600 K": 3000000000000000.0, "900 K": 1.2e+17}, "fermi_level_above_the_conduction_band_bottom_eV": {"300 K": [0.01, 0.13, 0.45, null], "600 K": [-0.06, 0.1, 0.45, null], "900 K": [-0.14, 0.07, 0.43, null]}, "conductivity_mass_in_electron_masses": {"300 K": [0.13, 0.15, 0.24, null], "600 K": [0.15, 0.16, 0.24, null], "900 K": [0.16, 0.17, 0.25, null]}, "seebeck_mass_in_electron_masses": {"300 K": [0.12, 0.13, 0.17, null], "600 K": [0.13, 0.13, 0.17, null], "900 K": [0.13, 0.14, 0.17, null]}, "highest_power_factor_over_relaxation_time_1e10_W_per_m_K2_s": {"300 K": 1.3, "600 K": 3.6, "900 K": 6.6}, "doping_at_that_power_factor_per_cm3": {"300 K": 4e+18, "600 K": 1e+19, "900 K": 3e+19}, "seebeck_coefficient_at_that_power_factor_microvolt_per_K": {"300 K": -132, "600 K": -136, "900 K": -133}, "gap_of_these_bands_eV": 0.89}, "ground_state": {"method": "r²SCAN", "program": "dft", "energy_above_hull_meV_per_atom": 29, "magnetic_order": "none"}, "notes_on_the_results": {"notes": ["The bands have a gap of 0.89 eV, against a gap of 0.90 eV without spin–orbit coupling.", "Within 0.3 eV of their bottom, the conduction bands have minima at Γ (one valley).", "The undoped values hang on the gap, and the coefficient above all on the assumption that electrons and holes have the same relaxation time. At 600 K they hold only for a perfect crystal, since a real one's defects can outnumber so few carriers. At 300 K the gap is too wide for the sums to give them.", "A null Seebeck coefficient at one doping is where the Fermi level would lie over 0.5 eV beyond the gap, which wasn't calculated.", "The remaining notes are on the crystal's structure and ground state.", "Without spin–orbit coupling, a narrow gap in r²SCAN of a compound of Sb, Te, Hg or Tl can be too wide as well as too narrow."]}, "run_times": {"this_property": ["r²SCAN+SOC single point with band energies, 4 runs (8 atoms, 120 k-points): from 26 s (bands at 32 k-points) to 56 s (bands at 150 k-points) on 16 vCPUs (Intel Xeon), summing to 2.9 min.", "BoltzTraP2, band interpolation and Boltzmann transport (8 atoms, 12 bands, 359 irreducible k-points): 27 s on 4 vCPUs (AMD EPYC).", "BoltzTraP2, band interpolation and search for valleys (8 atoms, 12 bands, 359 irreducible k-points): 21 s on 4 vCPUs (AMD EPYC).", "Together these used 49 vCPU-minutes."]}}